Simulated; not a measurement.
{"formula": "CoRh2Pt5", "space_group": "Fmmm", "property": "Bader charges", "method": {"name": "r²SCAN, with Bader's analysis of the density", "program": "our DFT code", "known_error": "In our tests on over 100 crystals, our DFT code's and VASP's mean charges of an element differed by 0.01 e in the median, and by about 0.3 e at most, in perchlorates, where our DFT code's match a calculation with all the electrons."}, "notes": ["Sites are numbered by element in the order of the structure's list, and are given only where an element's atoms differ by 0.05 e or more.", "A Bader charge is not an oxidation state: in a salt it's usually smaller, and in an alloy it also counts how the atoms share the space.", "Our own script averages the atoms' charges, and gives any maximum of the density on a bond between two like atoms of a non-metal or metalloid to those atoms.", "Electrons between the atoms, as in an electride, count as an atom's unless the density has a maximum there.", "The values leave out spin–orbit coupling.", "The remaining notes are on the crystal's structure and ground state.", "r²SCAN puts the magnetic metals Cr, Fe and Co too low in energy beside many of their compounds, so one that has been made can seem unstable, most of all where that element is among its competing phases.", "The magnetic orders were compared without spin–orbit coupling, which is strong on Rh, and can change which is lowest.", "r²SCAN can give a metal moments that are too large, or that the real one lacks, and can choose the wrong order."], "structure": {"cell": {"a": 5.466, "b": 7.799, "c": 10.958}, "sites": [["Co", "4a", 0, 0, 0], ["Rh", "8i", 0, 0, 0.2504], ["Pt", "4b", 0, 0, 0.5], ["Pt", "16j", 0.25, 0.25, 0.125]], "relaxed_in": "r²SCAN", "starting_structure": "a calculated one from the Alexandria database"}, "values": {"mean_charges_e": {"Co": 0.72, "Rh": 0.2, "Pt": -0.22}, "charges_of_unlike_sites_e": {"Pt1": -0.17, "Pt2": -0.24}, "mean_basin_volumes_Å3": {"Co": 10.1, "Rh": 13.6, "Pt": 15.9}}, "ground_state": {"method": "r²SCAN", "program": "our DFT code", "energy_above_hull_meV_per_atom": 23, "magnetic_order": "ferromagnetic"}, "run_times": {"this_property": ["Our DFT code, r²SCAN single point with Bader charges (8 atoms, 972 k-points, spin-polarised): 65 s on 16 vCPUs (AMD EPYC)."]}}